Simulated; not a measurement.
{"title": "HCl turning OH into H₂O, on AlN(10-10), with one OH on each top Al and one H on each top N", "sort": "an anion's removal by an acid", "process": "chemical etching, by neutral molecules or atoms in a vacuum, with no ions, light or solvent", "equation": "*Al + *OH + HCl(g) → *Al–Cl + H₂O(g)", "notation": "A star marks an atom that is bound to the rest of the solid, a dot a dangling bond, and (g) one molecule or atom in the gas.", "surface": "AlN(10-10), with one OH on each top Al and one H on each top N.", "molecules": ["HCl, hydrogen chloride"], "series": [{"series": "A molecule parts over two of the surface's atoms (the proton's relay: none; the surface: AlN(10-10), with one OH on each top Al and one H on each top N; the atoms to which its halves are drawn: Al and OH)", "what_changes": "the etchant", "here": "HCl"}, {"series": "A molecule parts over two of the surface's atoms (the etchant: HCl; the surface: AlN(10-10), with one OH on each top Al and one H on each top N; the atoms to which its halves are drawn: Al and OH)", "what_changes": "the proton's relay", "here": "none"}, {"series": "A molecule parts over two of the surface's atoms (the etchant: HCl; the proton's relay: none; the atoms to which its halves are drawn: a cation and OH)", "what_changes": "the surface and its site", "here": "AlN(10-10), with one OH on each top Al and one H on each top N; Al and OH"}], "method": {"slab": "The slab was cut from the bulk crystal, with 4 bilayers and the same ending on its back. That and the lowest 2 bilayers are held. The best arrangements from annealing with the learned potential PET-MAD-S were at most 0.01 eV lower in DFT. For this record DFT relaxed all but the 66 held atoms of the slab's 132 (Al₄₈N₄₈H₂₄O₁₂), in a periodic cell of 10.56 by 9.95 Å at 118° (0.93 nm²) that is 27.5 Å high. The cell's sides and the held atoms' places were set beforehand, with our DFT code, another plane-wave PAW code.", "dft": "Plane-wave PAW DFT in VASP 6.6.1, with a cutoff of 500 eV, the Γ point alone, Gaussian smearing of 0.01 eV and a dipole correction. Each gas is one molecule in a box, at the same cutoff. The PAW datasets are VASP's Al, Cl_h, H_GW, N_GW_new and O_GW_new, whose projectors are applied in real space on slabs. Structures were converged on r²SCAN+rVV10's own forces, to 0.03 eV/Å unless a doubt says otherwise, by our optimiser, in which a learned potential only chooses the next point. Each energy is then a single point from a fresh start, with its total moment held at a whole number. Where a closed shell on a slab had orbitals that polarise easily, or a narrow gap, a start with opposed moments was tried too, and a triplet if that won, if the gap was narrow or, in r²SCAN+rVV10, if one atom had filled and empty levels close together. A molecule with a small gap was tried at other total moments. Other methods began from r²SCAN+rVV10's moments, and on a slab kept an open shell's total. The lowest state is given, and that search can miss a lower one. The values in HSE06-D3(BJ), rev-vdW-DF2 and RPBE are such single points on r²SCAN+rVV10's structures, and not those methods' own minima or saddles. RPBE has no dispersion term, so can put a state that dispersion binds, as it does a large adsorbed molecule, far too high. Short launches in RPBE start each run, seed its spins, and print the charges of r²SCAN+rVV10's orbitals, which they then hold still. Their energies and forces, of which VASP can warn, aren't used. HSE06's exact exchange is on VASP's coarser grid (PRECFOCK = Fast), which by an estimate puts about 1% of such cases off by 0.02 to 0.05 eV, or over 10% of a small value.", "search": "Paths were searched with the potential PET-MAD (PET-MAD-S 1.6, learned from r²SCAN without spin), with D3(BJ) added. From 3 choices of reacting atoms it relaxed 128 poses with the bonds half made, tried to climb from 23 of them to saddles, and drove the bonds from 16 other starts, and found 12 paths, repeats included. The choices were of these sorts: over two bonded atoms; over two atoms that aren't bonded. 3 of the lowest paths were then tried in DFT. The record gives one that runs downhill from the gas if there is one, and otherwise the lowest, preferring those without side reactions. Each saddle has a negative curvature in DFT, and was followed down on both sides. A lower path, or another reaction altogether, may exist. Any barrier between the gas and the path's start wasn't searched for in DFT. Beside those counts, a second search from 33 new starts, with another learned potential, offered DFT two further paths. The lowest product was also sought by a second search, from new starts.", "zero_point_terms": "They are harmonic, from the vibrations of 9 atoms at and around the reacting bonds, with all the others held. DFT's are from central differences of 0.03 Å, which soften the turning of an X–H, so that a free H₂'s or HF's reads up to about 200i cm⁻¹. "}, "known_errors": ["This sort of step hasn't been checked against measurements. Where 17 saddles from the same search were set against experiments, mostly for small molecules on silicon and metals, r²SCAN+rVV10's energy from the gas was off by 0.38 eV on average (70% of their mean size), and too low in 16. These checks, and any counts of repeated searches, are from calculations in our DFT code, another code. The quickest 26 of 28 steps that were searched afresh in both codes had the same sort of outcome, though in one a search found only a part of the path. Their r²SCAN+rVV10 barriers and other energies differed by a mean 0.018 eV (under 2%), and by at most 0.05 eV but for two reaction energies (0.13 and 0.28 eV), whose searches probably found different products. The other 2 weren't compared.", "In a random 44 steps with a whole barrier, a harder search from another seed moved that by a mean 0.04 eV (3%), and lowered no highest saddle by over 0.05 eV, but in two it found only a barrier 0.3 or 0.5 eV (5 or 48%) higher. Of eight with a partial or stray path, it lowered one by 1.05 eV (75% of those barriers' mean). Of 11 with no barrier, it gave a saddle in one. ", "Energies are electronic ones, extrapolated to no smearing, with no zero-point, thermal or entropy terms and no spin–orbit coupling. They hold for this slab and coverage, and the slab's size wasn't varied for this case."], "doubts": ["Some of these results are doubtful; see the notes after them."], "reacting_bonds": {"mechanism_searched": "The molecule's Cl goes to Al. Its H goes to OH, which leaves as H₂O.", "site_and_mechanism": "over two bonded atoms", "bonds_to_form": ["Al85–Cl133", "O97–H134"], "bonds_to_break": ["Cl133–H134"], "bonds_free_to_break_or_stay": ["O97–Al85"]}, "outcome": "One saddle was found on the path.", "values": [{"quantity": "barrier, for a later part of the step", "definition": "The energy of the saddle less that of the path's start.", "eV": {"r²SCAN+rVV10": 0.63, "HSE06-D3(BJ)": 0.58, "rev-vdW-DF2": 0.59, "RPBE": 0.7}, "agreement": "The slab's 3 methods with dispersion span 0.05 eV, or 8% of r²SCAN+rVV10's value.", "zero_point_term_to_add_eV": {"r²SCAN+rVV10": 0.04}}, {"quantity": "saddle's energy from the gas, for a later part of the step", "definition": "The energy of the saddle less that of the reactants apart. It's negative where the saddle lies below the gas's level.", "eV": {"r²SCAN+rVV10": -0.13, "HSE06-D3(BJ)": -0.18, "rev-vdW-DF2": -0.08, "RPBE": 0.58}, "agreement": "The slab's 3 methods with dispersion agree on the sign, and span 0.10 eV, or 77% of r²SCAN+rVV10's value. RPBE, without dispersion, has the opposite sign to r²SCAN+rVV10.", "zero_point_term_to_add_eV": {"r²SCAN+rVV10": 0.14}}, {"quantity": "reverse barrier, for a part of the step", "definition": "The energy of the saddle less that of the path's end.", "eV": {"r²SCAN+rVV10": 0.61, "HSE06-D3(BJ)": 0.61, "rev-vdW-DF2": 0.56, "RPBE": 0.74}, "agreement": "The slab's 3 methods with dispersion span 0.05 eV, or 8% of r²SCAN+rVV10's value.", "zero_point_term_to_add_eV": {"r²SCAN+rVV10": 0.02}}, {"quantity": "reaction energy", "definition": "The energy of the products apart less that of the reactants apart. It's negative where the step releases energy. The surface after was relaxed from this path's end, and may not be in its lowest form.", "eV": {"r²SCAN+rVV10": -0.17, "HSE06-D3(BJ)": -0.29, "rev-vdW-DF2": -0.17, "RPBE": -0.09}, "agreement": "The slab's 3 methods with dispersion agree on the sign, and span 0.12 eV, or 71% of r²SCAN+rVV10's value. RPBE, without dispersion, has the same sign as r²SCAN+rVV10.", "zero_point_term_to_add_eV": {"r²SCAN+rVV10": 0.05}}, {"quantity": "reaction energy before anything leaves", "definition": "The energy of the path's end less that of the reactants apart.", "eV": {"r²SCAN+rVV10": -0.73, "HSE06-D3(BJ)": -0.79, "rev-vdW-DF2": -0.64, "RPBE": -0.16}, "agreement": "The slab's 3 methods with dispersion agree on the sign, and span 0.15 eV, or 21% of r²SCAN+rVV10's value. RPBE, without dispersion, has the same sign as r²SCAN+rVV10.", "zero_point_term_to_add_eV": {"r²SCAN+rVV10": 0.13}}, {"quantity": "desorption energy of what leaves", "definition": "The energy of the products apart less that of the path's end. It includes the surface's relaxation afterwards, and no barrier to it was searched for.", "eV": {"r²SCAN+rVV10": 0.56, "HSE06-D3(BJ)": 0.5, "rev-vdW-DF2": 0.47, "RPBE": 0.07}, "agreement": "The slab's 3 methods with dispersion agree on the sign, and span 0.09 eV, or 16% of r²SCAN+rVV10's value. RPBE, without dispersion, has the same sign as r²SCAN+rVV10.", "zero_point_term_to_add_eV": {"r²SCAN+rVV10": -0.08}}], "rate_constants": {"about": "log₁₀ of rates in s⁻¹ over one saddle at one site, by harmonic transition-state theory. Each takes its method's energies, and r²SCAN+rVV10's quantum vibrations of the atoms that the zero-point terms cover, with those under 50 cm⁻¹ raised to that. The spread is that of the methods with dispersion. It isn't the whole error, since tunnelling, other paths, anharmonic motion and the other atoms' entropy are left out. None is given where a barrier is too low for the theory, or from a molecule that the method binds by under 3kT. They haven't been checked against measurements, and aren't rates of growth or etching.", "tables": [{"of": "From the gas over the saddle. It's for a free site and an ideal gas at 1 Torr, and holds while adsorbed molecules mostly desorb again. None is given where they would mostly fill the site. That saddle is only a later part's, and an earlier one may lie higher.", "rates": [{"celsius": 25, "log10_per_second": {"r²SCAN+rVV10": null, "HSE06-D3(BJ)": null, "rev-vdW-DF2": 1.1, "RPBE": -10.0}}, {"celsius": 250, "log10_per_second": {"r²SCAN+rVV10": 1.8, "HSE06-D3(BJ)": 2.4, "rev-vdW-DF2": 1.4, "RPBE": -4.9}, "spread_in_decades": 1.0}, {"celsius": 600, "log10_per_second": {"r²SCAN+rVV10": 1.9, "HSE06-D3(BJ)": 2.2, "rev-vdW-DF2": 1.6, "RPBE": -2.2}, "spread_in_decades": 0.6}]}, {"of": "From the path's start over the saddle. The molecule can desorb instead, so this doesn't rank gases by how readily they react. That saddle is only a later part's, and an earlier one may lie higher.", "rates": [{"celsius": 25, "log10_per_second": {"r²SCAN+rVV10": 1.0, "HSE06-D3(BJ)": 2.0, "rev-vdW-DF2": 1.8, "RPBE": null}, "spread_in_decades": 1.0}, {"celsius": 250, "log10_per_second": {"r²SCAN+rVV10": 6.1, "HSE06-D3(BJ)": 6.6, "rev-vdW-DF2": 6.5, "RPBE": null}, "spread_in_decades": 0.5}, {"celsius": 600, "log10_per_second": {"r²SCAN+rVV10": 8.8, "HSE06-D3(BJ)": 9.1, "rev-vdW-DF2": 9.1, "RPBE": null}, "spread_in_decades": 0.3}]}, {"of": "Backwards from the path's end over the saddle. The molecule can desorb instead, so this doesn't rank gases by how readily they react. That saddle is only a later part's, and an earlier one may lie higher.", "rates": [{"celsius": 25, "log10_per_second": {"r²SCAN+rVV10": 0.7, "HSE06-D3(BJ)": 0.7, "rev-vdW-DF2": 1.6, "RPBE": null}, "spread_in_decades": 0.9}, {"celsius": 250, "log10_per_second": {"r²SCAN+rVV10": 5.1, "HSE06-D3(BJ)": 5.0, "rev-vdW-DF2": 5.6, "RPBE": null}, "spread_in_decades": 0.6}, {"celsius": 600, "log10_per_second": {"r²SCAN+rVV10": 7.4, "HSE06-D3(BJ)": 7.3, "rev-vdW-DF2": 7.7, "RPBE": null}, "spread_in_decades": 0.4}]}]}, "notes": ["A separate search over sites and conformers found no product of this equation alone that lies more than 0.05 eV below this path's."], "states": {"about": "All of these are r²SCAN+rVV10's, unless a key names another method. An atom's number is its place in the cell, and a bonded neighbour is any atom within about 1.3 times the sum of the covalent radii, which at a saddle can be a mere contact. Energies count from the surface before the step, with any arriving gas far away. An imaginary wavenumber is from DFT's curvature along a direction that the optimiser's model gave, so its size is roughly a lower limit. Stiff vibrations are the harmonic ones above 1300 cm⁻¹, of the atoms around the reacting bonds alone. A slab's gap and edges are those of the whole thin slab at its k-points, surface states and underside included, so they aren't the material's own. Where a molecule has no bound empty level, its LUMO is a state of its box. The dipole is the whole cell's, and is positive where its positive end is on top. Bader's charges are from VASP's smooth valence density, in basins that critic2 found, and in tests lay up to 0.23 e from those of our DFT code (about 6% of Si's, and 10% of H's). ", "in_order": [{"state": "the surface before the step", "is": "a minimum", "lengths_Å": {"O97–Al85": 1.74}, "stiff_vibrations_per_cm": [3338, 3754], "bonded_neighbours_Å": {"Al85": "O97 1.74, N79 1.89, N81 1.89, N91 1.90", "O97": "H98 0.97, Al85 1.74"}, "bader_charges_e": {"Al85": 2.43, "O97": -1.47}, "gap_eV": {"r²SCAN+rVV10": 5.09, "HSE06-D3(BJ)": 5.85}, "band_edges_from_the_vacuum_eV": {"r²SCAN+rVV10": {"highest_filled": -6.95, "lowest_empty": -1.85}, "HSE06-D3(BJ)": {"highest_filled": -7.55, "lowest_empty": -1.69}}, "dipole_e_Å": -0.01}, {"state": "the arriving gas", "is": "a molecule of HCl", "lengths_Å": {"Cl133–H134": 1.28}, "stiff_vibrations_per_cm": [2979], "bonded_neighbours_Å": {"Cl133": "H134 1.28", "H134": "Cl133 1.28"}, "bader_charges_e": {"Cl133": -0.3, "H134": 0.3}, "homo_lumo_gap_eV": {"r²SCAN+rVV10": 7.79, "HSE06-D3(BJ)": 8.3}}, {"state": "the path's start", "is": "a minimum", "energy_eV": -0.76, "lengths_Å": {"Al85–Cl133": 3.56, "O97–H134": 1.08, "Cl133–H134": 1.74, "O97–Al85": 1.82}, "stiff_vibrations_per_cm": [1519, 1996, 3009, 3267], "bonded_neighbours_Å": {"Al85": "O97 1.82, N79 1.87, N81 1.87, N91 1.87", "O97": "H98 1.01, H134 1.08, Al85 1.82", "Cl133": "none", "H134": "O97 1.08"}, "bader_charges_e": {"Al85": 2.43, "O97": -1.45, "Cl133": -0.73, "H134": 0.62, "sum over the atoms from the gas": -0.11}, "gap_eV": {"r²SCAN+rVV10": 4.58, "HSE06-D3(BJ)": 5.35}, "dipole_e_Å": -0.41}, {"state": "the saddle", "is": "a saddle", "energy_eV": -0.13, "lengths_Å": {"Al85–Cl133": 2.32, "O97–H134": 0.97, "Cl133–H134": 2.22, "O97–Al85": 2.53}, "angles_deg": {"H134–Cl133–Al85": 76, "O97–Al85–Cl133": 70, "Cl133–H134–O97": 117, "Al85–O97–H134": 96}, "stiff_vibrations_per_cm": [1644, 2899, 3311, 3701], "bonded_neighbours_Å": {"Al85": "N91 1.90, N79 1.91, N81 1.93, Cl133 2.32", "O97": "H134 0.97, H98 1.01", "Cl133": "Al85 2.32", "H134": "O97 0.97"}, "bader_charges_e": {"Al85": 2.42, "O97": -1.39, "Cl133": -0.82, "H134": 0.66}, "gap_eV": {"r²SCAN+rVV10": 5.08, "HSE06-D3(BJ)": 5.84}, "dipole_e_Å": 0.0}, {"state": "the path's end", "is": "a minimum", "energy_eV": -0.73, "lengths_Å": {"Al85–Cl133": 2.16, "O97–H134": 0.96, "Cl133–H134": 3.08, "O97–Al85": 4.27}, "stiff_vibrations_per_cm": [1632, 3327, 3419, 3836], "bonded_neighbours_Å": {"Al85": "N79 1.88, N91 1.88, N81 1.88, Cl133 2.16", "O97": "H134 0.96, H98 0.98", "Cl133": "Al85 2.16", "H134": "O97 0.96"}, "bader_charges_e": {"Al85": 2.4, "O97": -1.32, "Cl133": -0.82, "H134": 0.62}, "gap_eV": {"r²SCAN+rVV10": 5.12, "HSE06-D3(BJ)": 5.89}, "dipole_e_Å": -0.02}, {"state": "the surface after the step", "is": "a minimum", "lengths_Å": {"Al85–Cl133": 2.16}, "stiff_vibrations_per_cm": [3328], "bonded_neighbours_Å": {"Al85": "N91 1.88, N81 1.88, N79 1.88, Cl133 2.16", "Cl133": "Al85 2.16"}, "bader_charges_e": {"Al85": 2.4, "Cl133": -0.81}, "gap_eV": {"r²SCAN+rVV10": 5.12, "HSE06-D3(BJ)": 5.89}, "band_edges_from_the_vacuum_eV": {"r²SCAN+rVV10": {"highest_filled": -7.27, "lowest_empty": -2.15}, "HSE06-D3(BJ)": {"highest_filled": -7.88, "lowest_empty": -1.99}}, "dipole_e_Å": -0.18}, {"state": "the leaving gas", "is": "a molecule of H₂O", "lengths_Å": {"O97–H134": 0.96}, "stiff_vibrations_per_cm": [1632, 3777, 3881], "bonded_neighbours_Å": {"O97": "H134 0.96, H98 0.96", "H134": "O97 0.96"}, "bader_charges_e": {"O97": -1.22, "H134": 0.61}, "homo_lumo_gap_eV": {"r²SCAN+rVV10": 7.2, "HSE06-D3(BJ)": 7.95}}]}, "structures": {"about": "Positions in Å of the reacting groups and the atoms that hold them, with the vacuum along +z. The minima and saddles are r²SCAN+rVV10's. The slab is periodic in its plane, so two bonded atoms may be printed a cell apart.", "the path's start": "N79 -3.23 6.06 16.27; N81 -0.49 7.52 16.23; Al85 -2.13 7.32 17.10; N91 -3.02 8.97 17.07; O97 -1.65 6.97 18.82; H98 -0.78 7.40 19.08; Cl133 -3.98 7.84 20.10; H134 -2.45 7.28 19.47", "the saddle": "N79 -3.22 6.06 16.32; N81 -0.53 7.53 16.32; Al85 -2.18 7.32 17.30; N91 -3.02 9.01 17.03; O97 -0.53 6.46 19.02; H98 0.14 7.20 19.16; Cl133 -3.16 7.33 19.40; H134 -1.13 6.50 19.77", "the path's end": "N79 -3.24 6.06 16.26; N81 -0.50 7.52 16.29; Al85 -2.16 7.32 17.14; N91 -3.04 8.98 17.05; O97 0.86 5.80 19.75; H98 0.71 6.77 19.64; Cl133 -2.10 6.89 19.26; H134 0.36 5.54 20.53"}, "notes_on_the_results": {"doubts": ["At the path's start Cl133–H134 parted already. No saddle was located for that, and one may lie higher."]}, "run_times": ["search for the step's paths with the learned potential PET-MAD and D3(BJ) (134 atoms): 2,518 s on 16 vCPUs (AMD EPYC).", "starts for a second search with the learned potential PET-MAD and D3(BJ) (134 atoms): 326 s on 8 vCPUs (AMD EPYC).", "searches for saddles and their ends with a learned potential, and not DFT (134 atoms): 74 s on one shared H100.", "single points on a second search's paths with the learned potential PET-MAD and D3(BJ) (134 atoms): 475 s on 4 vCPUs (AMD EPYC).", "r²SCAN+rVV10 relaxation in VASP, with the learned potential PET-MAD choosing the steps, 6 runs (131 to 132 atoms): 286 to 1,162 s each on 32 vCPUs (AMD EPYC, Intel Xeon).", "r²SCAN+rVV10 single point in VASP, after a rough start in RPBE, 9 runs (131 to 134 atoms): 182 to 388 s each on 32 vCPUs (AMD EPYC, Intel Xeon).", "r²SCAN+rVV10 relaxation of a molecule in VASP, with the learned potential PET-MAD choosing the steps, 2 runs (2 to 3 atoms): 57 to 68 s each on 8 vCPUs (AMD EPYC).", "r²SCAN+rVV10 single point of a molecule in VASP, after a rough start in RPBE, 2 runs (2 to 3 atoms): 91 to 98 s each on 8 vCPUs (AMD EPYC).", "r²SCAN+rVV10 search for saddles and their ends in VASP, with the learned potential PET-MAD choosing the steps (134 atoms): 7,696 s on 32 vCPUs (Intel Xeon).", "search for the lowest product with the learned potential PET-MAD and D3(BJ) (134 atoms): 274 s on 16 vCPUs (AMD EPYC).", "first guesses at the step's saddles with the learned potential PET-MAD and D3(BJ) (134 atoms): 350 s on 16 vCPUs (AMD EPYC).", "relaxations with a learned potential, and not DFT (131 atoms): 12 s on one shared H100.", "relaxations with the learned potential PET-MAD and D3(BJ) (131 atoms): 36 s on 8 vCPUs (AMD EPYC).", "rev-vdW-DF2 single point of a molecule in VASP, after a rough start in RPBE, 2 runs (2 to 3 atoms): 45 to 48 s each on 8 vCPUs (AMD EPYC).", "RPBE single point of a molecule in VASP, after a rough start in RPBE, 2 runs (2 to 3 atoms): 11 to 26 s each on 8 vCPUs (AMD EPYC).", "HSE06-D3(BJ) single point of a molecule in VASP, after a rough start in RPBE, 2 runs (2 to 3 atoms): 35 to 37 s each on 8 vCPUs (AMD EPYC).", "rev-vdW-DF2 single point in VASP, after a rough start in RPBE, 5 runs (131 to 134 atoms): 125 to 414 s each on 16 vCPUs (AMD EPYC).", "RPBE single point in VASP, after a rough start in RPBE, 5 runs (131 to 134 atoms): 89 to 186 s each on 16 vCPUs (AMD EPYC).", "HSE06-D3(BJ) single point in VASP, after a rough start in RPBE, 5 runs (131 to 134 atoms): 290 to 372 s each on 32 vCPUs (AMD EPYC).", "r²SCAN+rVV10 force constants by finite differences in VASP, 5 runs (131 to 134 atoms): 1,548 to 3,794 s each on 32 vCPUs (AMD EPYC, Intel Xeon).", "r²SCAN+rVV10 force constants by finite differences in VASP, 2 runs (2 to 3 atoms): 359 to 554 s each on 8 vCPUs (AMD EPYC)."]}